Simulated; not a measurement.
{"formula": "V2AuN", "space_group": "R-3m", "property": "electric field gradients and quadrupole couplings", "method": {"name": "r²SCAN", "program": "dft", "known_error": "These runs use the DFT code's usual PAW data, as the ground state did."}, "notes": ["The gradients are for atoms at rest. Vzz is the tensor's principal value of largest size. A coupling is the size of eQVzz/h, for the isotope's tabulated quadrupole moment Q (Stone, IAEA, INDC(NDS)-0833, 2021).", "Spin–orbit coupling is left out, which can move the gradients at and beside Au. In our tests it moved some heavy elements' by next to nothing, and Bi's in Bi₂Se₃ by over half.", "The gradients are those of the magnetic state, whose order, uneven filling of the orbitals or slight distortion can give a site a gradient or an asymmetry that the structure's symmetry forbids. Where it makes a site's atoms differ, the largest is given. An NQR line leaves out the hyperfine field of that order, which would split it.", "The remaining notes are on the crystal's structure and ground state.", "r²SCAN can give a metal moments that are too large, or that the real one lacks, and can choose the wrong order."], "caution": "Some of these results are doubtful; see the notes after them.", "values": {"sites": {"V": {"Vzz_1e21_V_per_m2": 0.12, "asymmetry": 0.0, "isotope": "51V", "quadrupole_coupling_size_MHz": 0.154, "highest_NQR_line_MHz": 0.033}, "Au": {"Vzz_1e21_V_per_m2": -18.1, "asymmetry": 0.0, "Vzz_axis": "along c", "isotope": "197Au", "quadrupole_coupling_size_MHz": 239, "highest_NQR_line_MHz": 120}, "N": {"Vzz_1e21_V_per_m2": -0.34, "asymmetry": 0.0, "isotope": "14N", "quadrupole_coupling_size_MHz": 0.17, "highest_NQR_line_MHz": 0.128}}}, "structure": {"cell": {"a": 2.951, "c": 19.642}, "sites": [["V", "6c", 0, 0, 0.2192], ["Au", "3a", 0, 0, 0], ["N", "3b", 0, 0, 0.5]], "relaxed_in": "r²SCAN", "starting_structure": "a calculated one from the Alexandria database"}, "ground_state": {"method": "r²SCAN", "program": "dft", "energy_above_hull_meV_per_atom": 72, "magnetic_order": "antiferromagnetic"}, "notes_on_the_results": {"notes": ["By Löwdin's projections in the DFT code, Au's d orbitals hold 9.63 electrons, and dxy + dx²−y² − (dxz + dyz)/2 − dz² is +0.09, with z along the axis of Vzz. These counts move charge from anions to cations, so they compare only between sites with like neighbours, and to about 0.03 electron. A positive imbalance makes Vzz more positive, but uneven p orbitals, which aren't counted, often outweigh it.", "The gradient at Au is less sure than the known error says. Those of linear gold(I) were 11 to 38% too small, and those of square-planar gold(III) up to 1.9 mm/s off, most of all where the measured one is near zero.", "At V and N, a coarser mesh of k-points may change the gradient by up to a quarter, or by 0.04 × 10²¹ V/m² where it is small."]}, "run_times": {"this_property": ["r²SCAN single point with electric field gradients (8 atoms, 5,292 k-points, spin-polarised): 27 s on 16 vCPUs (Intel Xeon).", "r²SCAN single point with electric field gradients on a coarser k-mesh as a check (8 atoms, 1,936 k-points, spin-polarised): 50 s on 4 vCPUs (Intel Xeon).", "r²SCAN single point (8 atoms, 1,323 k-points, spin-polarised): 17 s on 16 vCPUs (AMD EPYC).", "Together these used 15 vCPU-minutes."]}}